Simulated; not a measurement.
{"formula": "Ba2Au5Zn5", "space_group": "Amm2", "property": "Mössbauer parameters", "of": {"nucleus": "197Au"}, "method": {"name": "r²SCAN", "program": "dft", "known_error": "Those of linear gold(I) were 11 to 38% too small, and those of square-planar gold(III) up to 1.9 mm/s off, most of all where the measured one is near zero."}, "notes": ["Spin–orbit coupling is left out, which can move the gradients at and beside Au. In our tests it moved some heavy elements' by next to nothing, and Bi's in Bi₂Se₃ by over half.", "Where the asymmetry is near 1, the signs and Vzz's axis say little.", "The line was fitted to shifts from −1.47 to +2.45 mm/s, so one outside that range may be further off."], "structure": {"cell": {"a": 5.454, "b": 10.854, "c": 8.568}, "sites": [["Ba", "2a", 0, 0, 0], ["Ba", "2b", 0.5, 0, 0.3396], ["Au", "2a", 0, 0, 0.608], ["Au", "4d", 0, 0.1869, 0.3791], ["Au", "4e", 0.5, 0.1811, 0.9438], ["Zn", "2b", 0.5, 0, 0.7418], ["Zn", "8f", 0.2526, 0.2052, 0.6624]], "relaxed_in": "r²SCAN", "starting_structure": "a guess, made by putting other elements into another crystal's structure, and relaxing or resizing it with learned potentials"}, "values": {"sites": {"Au1": {"isomer_shift_mm_per_s": null, "quadrupole_splitting_mm_per_s": -2.11, "Vzz_1e21_V_per_m2": -17.8, "asymmetry": 0.87, "Vzz_axis": "along b"}, "Au2": {"isomer_shift_mm_per_s": null, "quadrupole_splitting_mm_per_s": -2.64, "Vzz_1e21_V_per_m2": -22.7, "asymmetry": 0.79, "Vzz_axis": "at 33° to its shortest bond (to Zn)"}, "Au3": {"isomer_shift_mm_per_s": null, "quadrupole_splitting_mm_per_s": -2.47, "Vzz_1e21_V_per_m2": -22.2, "asymmetry": 0.57, "Vzz_axis": "at 22° to its shortest bond (to Zn)"}}}, "ground_state": {"method": "r²SCAN", "program": "dft", "energy_above_hull_meV_per_atom": 0, "magnetic_order": "none"}, "notes_on_the_results": {"notes": ["The parameters are for atoms at rest. Velocities are for the γ ray of 77.3 keV. The splitting has the sign of eQVzz, for the ground level's tabulated quadrupole moment Q of +547 mb (Stone, IAEA, INDC(NDS)-0833, 2021). A site's number counts its element's sites in the structure's order.", "At Au1 the isomer shift comes out as +3.75 mm/s.", "At Au2 the isomer shift comes out as +4.39 mm/s.", "At Au3 the isomer shift comes out as +4.53 mm/s.", "By Löwdin's projections in the DFT code, Au1's d orbitals hold 9.75 electrons, and dxy + dx²−y² − (dxz + dyz)/2 − dz² is +0.02, with z along the axis of Vzz; Au2's d orbitals hold 9.76 electrons, and dxy + dx²−y² − (dxz + dyz)/2 − dz² is +0.02, with z along the axis of Vzz; Au3's d orbitals hold 9.76 electrons, and dxy + dx²−y² − (dxz + dyz)/2 − dz² is +0.03, with z along the axis of Vzz. These counts move charge from anions to cations, so they compare only between sites with like neighbours, and to about 0.03 electron. A positive imbalance makes Vzz more positive, but uneven p orbitals, which aren't counted, often outweigh it.", "The isomer shift is against a source in Pt, from the density at the nucleus by a straight line that is fitted to the measured shifts of 12 sites. It misses those by nearly a fifth of their range, so the shift isn't given as a value."]}, "run_times": {"this_property": ["r²SCAN single point with electric field gradients (12 atoms, 720 k-points): 2.0 min on 4 vCPUs (Intel Xeon).", "r²SCAN single point with electric field gradients on a coarser k-mesh as a check (12 atoms, 360 k-points): 1.7 min on 4 vCPUs (Intel Xeon).", "r²SCAN single point (12 atoms, 360 k-points): 31 s on 16 vCPUs (AMD EPYC).", "Together these used 23 vCPU-minutes."]}}